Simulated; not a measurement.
{"formula": "BAs", "space_group": "F-43m", "property": "an insulator's quasiparticle gap, as photoemission measures it", "method": {"name": "a repeat of G₀W₀, starting from the crystal as relaxed in r²SCAN", "program": "VASP 6.6.1", "settings": {"start": "r²SCAN"}, "as_run": ["G₀W₀ was repeated only on a coarser k-mesh and with the smaller bases, with no estimate of the repeat's own error. The corrections for finer meshes and for the largest basis are our DFT code's in both results, and are unchecked."], "by_quantity": ["band gap, least direct gap: G₀W₀ from r²SCAN"], "the_first_calculation_in_general": "One step of many-body perturbation theory corrects a starting functional's band edges for screened exchange and correlation. Excitons, phonons and spin–orbit coupling, which usually lower absorption edges, are left out. Started from r²SCAN it averaged 0.1 eV above 24 simple solids' measured gaps, and started from HSE06 0.3, scattering by 0.2. From r²SCAN, shallow filled d levels left gaps too narrow, by 1.4 eV in CuCl and 0.5 in ZnO, probably partly because our basis is incomplete. Our DFT code calculates the quasiparticle levels. Our own scripts extrapolate them in plane waves and k-points, interpolate the corrections onto the crystal's denser bands, and for heavy atoms may estimate spin–orbit coupling from its effect in r²SCAN."}, "caution": "Some of these results are doubtful; see the notes after them.", "structure": {"cell": {"a": 4.784}, "sites": [["B", "4a", 0, 0, 0], ["As", "4c", 0.25, 0.25, 0.25]], "relaxed_in": "r²SCAN", "starting_structure": "a measured one from the Crystallography Open Database"}, "values": {"band_gap_by_G₀W₀_from_r²SCAN_in_eV": 2.04, "least_direct_gap_by_G₀W₀_from_r²SCAN_in_eV": 4.29, "excess_of_the_least_direct_gap_over_the_band_gap_by_G₀W₀_from_r²SCAN_in_eV": 2.25}, "notes_on_the_results": {"notes": ["VASP repeated G₀W₀ from r²SCAN on the ground state's structure, with its own PAW files, on 216 k-points. A band edge lies off that mesh, so the two codes are taken to differ there as they do on it. VASP also repeated the runs that extrapolate the basis, up to a cutoff of 400 eV in the screening, on a coarse mesh. The corrections for finer meshes and higher cutoffs are our DFT code's.", "Band gap by G₀W₀: 2.04 eV with VASP's runs in place of those of our DFT code, against 2.07 from our DFT code alone. The least direct gap is 4.29 eV, against 4.29.", "G₀W₀ was repeated only on a coarser k-mesh and with the smaller bases, with no estimate of the repeat's own error. The corrections for finer meshes and for the largest basis are our DFT code's in both results, and are unchecked."]}, "run_times": {"this_calculation": ["VASP, G₀W₀@r²SCAN quasiparticle energies with their ground state, 4 runs (2 atoms): from 20 s (16 k-points, 80 bands, 100 eV screening cutoff) to 1.8 min (6×6×6 k-mesh, 80 bands, 100 eV screening cutoff) on 16 vCPUs (AMD EPYC), summing to 3.4 min."]}}